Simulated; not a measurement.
{"formula": "MgFe2O4", "space_group": "Imma", "property": "the electronic and static permittivities, Born charges and optical vibrations at Γ", "method": {"name": "the dielectric response, starting from the crystal as relaxed in r²SCAN+rVV10", "program": "our DFT code", "run_in": "r²SCAN+rVV10, with HSE06's ε∞", "as_run": ["Our DFT code calculated the vibrations at Γ and the Born charges in r²SCAN+rVV10, from the forces and the Berry phases with atoms moved, for the relaxed crystal, in its magnetic order. Perturbation theory here doesn't take that functional with spin, so the electronic permittivity is HSE06's, on the same structure. In our tests HSE06's electronic permittivity was 5% below the measured one in MnO, and 7 to 25% below PBEsol+U's in four oxides."], "by_quantity": ["birefringence: HSE06, on the structure from r²SCAN+rVV10, of the electrons alone, at long wavelengths; in size", "electronic permittivity: HSE06, on the structure from r²SCAN+rVV10", "refractive index: HSE06, on the structure from r²SCAN+rVV10, of the electrons alone, at long wavelengths"], "in_general": "Perturbation theory gives the electronic permittivity and, except in most magnets, the Born charges. Where it can't take the ground state's functional, another stands in. Harmonic vibrations give the ions' part. Against measurements, r²SCAN's electronic permittivity was typically 5% off (HSE06's 2%), at worst 31% high or 66% low, and the top frequency 3%. Across 120 crystals, r²SCAN's static permittivity was typically 4% off below 20, and 21% above. Our DFT code gives the electrons' response and force constants. A repeat uses VASP. Our own scripts take slopes where runs give only forces or Berry phases, impose symmetry and sum rules, find the modes, and apply Gonze and Lee's formulas.", "caveats": ["The real crystal is a cubic spinel that is mostly inverse, with Mg and Fe mixed on the octahedral sites. This is an ordered model of the wholly inverse one, in Imma, whose a and b axes lie at 45° to the cube's."]}, "notes": ["Our DFT code calculated the vibrations at Γ and the Born charges in r²SCAN+rVV10, from the forces and the Berry phases with atoms moved, for the relaxed crystal, in its magnetic order. Perturbation theory here doesn't take that functional with spin, so the electronic permittivity is HSE06's, on the same structure. In our tests HSE06's electronic permittivity was 5% below the measured one in MnO, and 7 to 25% below PBEsol+U's in four oxides."], "values": {"electronic_permittivity": "4.69 (in HSE06, on the structure from r²SCAN+rVV10)", "static_permittivity": 15.7, "refractive_index": "2.166 (in HSE06, on the structure from r²SCAN+rVV10)", "birefringence": "0.074 (in HSE06, on the structure from r²SCAN+rVV10)", "lowest_optical_vibration_at_Γ_in_cm⁻¹": "132 (in r²SCAN+rVV10)", "highest_vibration_at_Γ_without_the_longitudinal_shift_in_cm⁻¹": "686 (in r²SCAN+rVV10)", "highest_vibration_at_Γ_with_the_longitudinal_shift_in_cm⁻¹": 750}, "structure": {"cell": {"a": 5.876, "b": 5.91, "c": 8.308}, "sites": [["Mg", "4a", 0, 0, 0], ["Fe", "4c", 0.25, 0.25, 0.25], ["Fe", "4e", 0, 0.25, 0.6205], ["O", "8h", 0, 0.0125, 0.2492], ["O", "8i", 0.2414, 0.25, 0.0125]], "relaxed_in": "r²SCAN+rVV10", "starting_structure": "a guess, made by putting its elements into the structure of NiFe2O4 from the Materials Project"}, "notes_on_the_results": {"notes": ["Electronic permittivity ε∞, with the ions held: 4.51 along a, 4.72 along b and 4.84 along c, with a mean of 4.69. Well below the gap and above the vibrations, the mean gives a refractive index of 2.166, and the birefringence is 0.074.", "Born charges in e, as means over directions: Mg +2.16 (principal values +1.75, +2.34 and +2.40), Fe1 +4.03 (principal values +3.49, +3.52 and +5.07), Fe2 +3.09 (principal values +2.70, +3.20 and +3.36), O1 −2.46 (principal values −3.44, −2.40 and −1.55), O2 −2.18 (principal values −3.32, −1.83 and −1.38).", "Static permittivity, with the ions free and the cell held: 21.2 along a, 12.0 along b and 13.8 along c, with a mean of 15.7. Of the 11.0 that the ions add to the mean, 2.98 comes from the vibration at 300 cm⁻¹ (kinetic energy 80% O and 16% Fe), 1.56 from that at 145 cm⁻¹ (74% Fe, 14% Mg and 11% O) and 1.33 from that at 379 cm⁻¹ (52% O and 43% Fe). The polar vibrations' mean frequency, weighted by what each adds and taken over inverse squares, is 263 cm⁻¹.", "Optical vibrations at Γ, without the longitudinal shift, run from 132 to 686 cm⁻¹, and number 39. The lowest one's kinetic energy is 87% Fe, and the highest one's 100% O. With the field that a long polar wave brings, the highest frequency in any direction is 750 cm⁻¹, and that vibration's kinetic energy is 76% O and 18% Fe.", "For comparison, the crystal was relaxed again and calculated wholly in PBEsol, with a U of 3.5 eV on Fe, without dispersion forces. Its volume there is 1.5% larger. That gives a mean electronic permittivity of 6.17 and a static one of 16.1, with the lowest vibration at 135 cm⁻¹."]}, "run_times": {"this_calculation": ["Our DFT code, r²SCAN+rVV10 finite-difference Γ-point phonons with their ground state (14 atoms, 144 k-points, spin-polarised): 28 min on 16 vCPUs (Intel Xeon).", "Our DFT code, r²SCAN+rVV10 single point with Berry-phase polarisation, 16 runs (14 atoms, 7×7×7 k-mesh, spin-polarised): 56 s to 5.5 min each on 16 vCPUs, summing to 37 min.", "Our DFT code, HSE06 single point (14 atoms, 4×4×4 k-mesh, spin-polarised): 94 s on 16 vCPUs (Intel Xeon).", "Our DFT code, HSE06 DFPT permittivity and Born charges with their ground state (14 atoms, 4×4×4 k-mesh, spin-polarised): 6.8 min on 32 vCPUs (AMD EPYC).", "Our DFT code, PBEsol+U single point, 2 runs (14 atoms, spin-polarised): 6 s (4×4×4 k-mesh) and 12 s (300 k-points) on 4 vCPUs (AMD EPYC).", "Our DFT code, PBEsol+U relaxation (14 atoms, 4×4×4 k-mesh, spin-polarised, 5 steps): 9 s on 4 vCPUs (AMD EPYC).", "Our DFT code, PBEsol+U single point with band energies (14 atoms, 300 k-points, bands at 93 k-points, spin-polarised): 7 s on 16 vCPUs (AMD EPYC).", "Our DFT code, PBEsol+U single point with band energies (14 atoms, 300 k-points, bands at 4 k-points, spin-polarised): 11 s on 4 vCPUs (AMD EPYC).", "Our DFT code, PBEsol+U DFPT Γ-point phonons, permittivity and Born charges with their ground state (14 atoms, 5×5×5 k-mesh, 6×6×6 k-mesh for the field's response in a reduced basis, spin-polarised): 14 min on 16 vCPUs (Intel Xeon).", "Together these used 25 vCPU-hours."]}}